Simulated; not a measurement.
{"formula": "CsK2CuS2", "space_group": "Pnnm", "property": "effective masses", "method": {"name": "r²SCAN+rVV10 without spin–orbit coupling or phonons, as the bare bands' conductivity masses, averaged over each edge's carriers at 300 K", "program": "The DFT code and BoltzTraP2 26.3.1", "known_error": "We have no test on bands as narrow as its holes', whose masses depend strongly on the functional, and whose real carriers often hop as small polarons, while in our tests the electrons' masses of 12 semiconductors were 8% off HSE06's."}, "notes": ["A carrier's mass is the harmonic mean over directions.", "The distance to the next band is the least at one k-point, among the states within 0.1 eV of the edge.", "Spin–orbit coupling splits a degenerate valence top, and can make the holes' density-of-states mass lighter.", "Coordinates of k are in the reciprocal axes of the conventional cell.", "The remaining notes are on the crystal's structure and ground state.", "r²SCAN+rVV10 puts Cu's and Ag's filled d levels too high, so such a compound's gap is typically 0.6 to 1.1 eV too narrow, and can close."], "structure": {"cell": {"a": 7.81, "b": 8.174, "c": 5.689}, "sites": [["Cs", "2a", 0, 0, 0], ["K", "4g", 0.3932, 0.2405, 0], ["Cu", "2c", 0, 0.5, 0], ["S", "4g", 0.2425, 0.6149, 0]], "relaxed_in": "r²SCAN+rVV10", "starting_structure": "a calculated one from the Alexandria database"}, "values": {"electron_mass_mₑ": 0.52, "electron_masses_by_direction_mₑ": {"along a": 0.42, "along b": 0.52, "along c": 0.68}, "electron_density_of_states_mass_mₑ": 0.52, "effective_density_of_conduction_states_at_300_K_per_cm3": 9.3e+18, "conduction_bottom_at": "Γ", "distance_to_the_next_conduction_band_eV": 0.86, "hole_mass_mₑ": 3.7, "hole_masses_by_direction_mₑ": {"along a": 2.3, "along b": 3.1, "along c": 15}, "hole_density_of_states_mass_mₑ": 8.4, "effective_density_of_valence_states_at_300_K_per_cm3": 6.2e+20, "valence_top_at": "zone-boundary point k = (0.5, 0.5, 0)", "distance_to_the_next_valence_band_eV": 0.0}, "ground_state": {"method": "r²SCAN+rVV10", "program": "dft", "energy_above_hull_meV_per_atom": 4, "magnetic_order": "none"}, "notes_on_the_results": {"notes": ["Two bands meet at the valence top, to within 5 meV."]}, "run_times": {"this_property": ["r²SCAN+rVV10 single point with band energies, 5 runs (12 atoms, 24 k-points): from 7 s (bands at 36 k-points) to 31 s (bands at 320 k-points) on 16 vCPUs (Intel Xeon), summing to 90 s.", "r²SCAN+rVV10 single point with band energies (12 atoms, 24 k-points, bands at 9 k-points): 13 s on 4 vCPUs (Intel Xeon).", "BoltzTraP2, band interpolation and Boltzmann transport (12 atoms, 6 bands, 471 irreducible k-points): 10 s on 4 vCPUs (Intel Xeon).", "Together these used 26 vCPU-minutes."]}}